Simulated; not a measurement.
{"material": "amorphous Ti₅₂Ga₄₈ oxide", "family": "optical oxide films and glasses", "design": {"base": "Ti", "second": "Ga", "second_percent": 48, "third": null, "third_percent": 0, "fourth": null, "fourth_percent": 0}, "nominal_atomic_percent": {"Ga": 17.39, "O": 63.77, "Ti": 18.84}, "method": "One cell of this glass, which learned potentials quenched from the melt and DFT then relaxed. One cell's values scatter about the glass's. Springs kept the hot anions from pairing. So fast a quench leaves more disorder than a real glass has, and the composition may really crystallise or unmix. VASP then calculated the cells in r²SCAN+rVV10 at one k-point, without spin. A cell counts as relaxed if no force is over 0.15 eV/Å. A learned potential proposes how the ions follow a strain or a field, and directions in which it slides are pinned. That can leave one cell's modulus a fifth too high. The moduli are Voigt's averages, an upper bound. Neighbours are counted within 1.32 times the cation's usual distance to its three nearest anions, and their means are over the cations. The mean bond length averages each kind of bond's median. The formation energy is from the elements' crystals and molecules, whose runs had their own cutoff and k-meshes, with no correction. The electrons' responses are plain r²SCAN's. The spectrum is of independent electrons on a finer mesh, with the empty bands raised by HSE06's shift. Tauc's line is fitted where α is 30,000 to 200,000 per cm, and no gap is given where it ends well below the cells' lowest transitions. The index is at 633 nm, from ε∞ in a finite field, with that spectrum's dispersion.", "check_against_measurements": {"summary": "Against measurements on dense films and bulk glasses of oxides and oxynitrides, this method's mean error, and its root-mean-square error in a change, were: density 1% low and 5% (45 cases); Young's modulus 18% low and 21% (29 cases); index 1% high and 3% (34 cases); dielectric constant κ 3% low and 37% (76 cases); Tauc gap 13% low and 23% (31 cases, and 1 with no value). Over amorphous materials of all sorts, they were 1% high and 2% for 50 bond lengths, and 1% high and 13% for 53 coordination numbers. No formation energy or thermal conductivity was compared.", "properties": {"density": {"bar": "met", "least_change_taken_as_resolved": "12%"}, "Young's modulus": {"bar": "missed, with an error in a change of 21% (23% among films), against a bar of 11% and 64% for predicting no change", "least_change_taken_as_resolved": "26%"}, "refractive index": {"bar": "missed, with an error in a change of 4.1% among films, against a bar of 3.5% and 19% for predicting no change", "least_change_taken_as_resolved": "7%"}, "dielectric constant κ": {"bar": "missed, with an error in a change of 37% (45% among films), against a bar of 15% and 90% for predicting no change", "least_change_taken_as_resolved": "57%"}, "Tauc gap": {"bar": "missed, with an error in a change of 23%, against a bar of 9% and 39% for predicting no change", "least_change_taken_as_resolved": "26%"}, "mean bond length": {"bar": "missed, with an error in a change of 2.7% among films, against a bar of 2% and 22% for predicting no change", "least_change_taken_as_resolved": "4%"}, "mean coordination number": {"bar": "missed, with an error in a change of 13% (15% among films), against a bar of 10% and 69% for predicting no change", "least_change_taken_as_resolved": "17%"}}}, "atoms_in_the_cell": {"Ga": 18, "O": 65, "Ti": 19}, "density_g_per_cm3": 4.356, "youngs_modulus_gpa": 101.88, "mean_coordination": 5.054, "mean_bond_length_angstrom": 1.92, "formation_energy_ev_per_atom": -2.687, "static_dielectric_constant": 15.691, "refractive_index": 2.107, "tauc_gap_ev": 4.286, "bulk_modulus_gpa": 86.373, "shear_modulus_gpa": 39.082, "electronic_dielectric_constant": 4.243, "hse06_gap_between_levels_at_gamma_ev": 4.024, "failures": [], "structure_from_the_learned_potential": {"cubic_cell_side_angstrom": 10.699, "positions_angstrom": {"Ga": [[10.228, 2.708, 3.944], [0.209, 4.91, 1.675], [3.197, 6.576, 1.95], [2.854, 8.533, 3.972], [8.529, 8.637, 7.368], [7.244, 6.374, 9.293], [0.631, 9.712, 5.725], [10.463, 7.227, 5.286], [5.198, 10.415, 9.885], [5.301, 8.083, 7.598], [4.614, 5.073, 7.445], [6.307, 7.524, 0.983], [2.213, 9.647, 0.736], [8.926, 2.837, 1.294], [10.277, 0.189, 1.273], [5.12, 6.388, 4.067], [2.408, 6.511, 9.532], [9.079, 3.155, 6.652]], "O": [[8.841, 5.713, 10.102], [6.653, 5.08, 3.736], [9.425, 6.22, 4.286], [8.397, 6.835, 7.759], [2.145, 8.303, 9.878], [8.762, 2.043, 4.971], [10.452, 1.754, 8.432], [1.074, 8.288, 4.591], [9.657, 8.806, 5.926], [8.005, 2.0, 7.709], [0.052, 3.321, 5.729], [4.442, 9.464, 8.468], [3.468, 5.912, 0.183], [10.568, 6.625, 1.274], [9.342, 1.346, 2.591], [4.665, 1.465, 9.127], [10.319, 7.752, 9.435], [6.439, 3.625, 9.523], [7.167, 3.17, 1.731], [0.983, 5.366, 9.186], [9.385, 9.916, 8.45], [1.924, 2.435, 10.072], [7.526, 7.972, 10.193], [4.313, 8.466, 6.06], [1.437, 9.417, 7.373], [6.302, 2.365, 4.255], [9.783, 4.178, 8.101], [5.099, 5.446, 5.713], [5.079, 6.79, 2.199], [1.272, 2.637, 3.155], [6.274, 0.872, 2.218], [3.778, 1.171, 2.83], [5.394, 3.27, 6.979], [3.007, 6.186, 7.713], [9.186, 1.303, 0.088], [0.502, 0.773, 5.226], [3.743, 10.668, 0.494], [0.223, 6.393, 6.852], [3.322, 6.757, 3.936], [0.807, 10.409, 10.414], [1.244, 0.053, 2.238], [5.645, 6.433, 8.267], [6.899, 0.525, 9.354], [7.906, 7.17, 1.96], [6.795, 8.968, 6.907], [6.605, 7.591, 4.532], [2.667, 10.21, 4.909], [3.941, 4.122, 8.961], [9.537, 9.244, 1.178], [9.647, 4.0, 2.717], [2.185, 4.938, 5.366], [5.095, 0.19, 6.036], [2.659, 2.348, 5.096], [10.368, 3.653, 0.308], [2.622, 8.389, 2.032], [7.764, 4.314, 6.086], [1.947, 5.081, 2.365], [4.313, 3.923, 3.519], [2.632, 1.043, 7.453], [5.684, 9.279, 0.751], [7.409, 10.283, 4.453], [6.19, 5.832, 0.086], [4.564, 3.29, 0.985], [1.766, 3.403, 7.692], [4.797, 9.359, 3.576]], "Ti": [[4.891, 10.397, 2.06], [6.257, 3.95, 5.319], [5.588, 2.717, 2.419], [1.582, 5.202, 7.002], [2.176, 0.976, 3.574], [3.098, 2.388, 8.8], [3.631, 10.223, 6.695], [0.669, 9.196, 9.029], [5.975, 9.377, 5.135], [2.586, 3.998, 3.826], [7.714, 1.186, 3.762], [9.262, 7.63, 0.53], [4.939, 4.55, 10.514], [0.354, 3.222, 9.296], [7.818, 6.471, 3.627], [9.868, 5.977, 8.665], [1.403, 2.027, 6.297], [8.741, 0.816, 9.044], [6.24, 2.309, 8.408]]}}, "structure_relaxed_by_dft": {"cubic_cell_side_angstrom": 10.69, "positions_angstrom": {"Ga": [[10.23, 2.661, 3.939], [0.215, 4.896, 1.67], [3.205, 6.576, 1.953], [2.854, 8.528, 3.98], [8.507, 8.632, 7.366], [7.247, 6.349, 9.288], [0.606, 9.734, 5.691], [10.447, 7.232, 5.275], [5.194, 10.409, 9.877], [5.252, 8.055, 7.592], [4.602, 5.06, 7.437], [6.316, 7.504, 0.989], [2.216, 9.659, 0.724], [8.904, 2.832, 1.299], [10.276, 0.192, 1.267], [5.116, 6.386, 4.077], [2.41, 6.53, 9.533], [9.063, 3.164, 6.631]], "O": [[8.852, 5.701, 10.1], [6.657, 5.071, 3.759], [9.425, 6.177, 4.293], [8.394, 6.822, 7.756], [2.143, 8.328, 9.872], [8.717, 2.078, 4.963], [10.435, 1.746, 8.434], [1.055, 8.299, 4.558], [9.62, 8.813, 5.901], [8.0, 1.993, 7.699], [0.059, 3.328, 5.715], [4.412, 9.466, 8.451], [3.482, 5.912, 0.179], [10.596, 6.623, 1.265], [9.352, 1.326, 2.606], [4.666, 1.459, 9.102], [10.322, 7.747, 9.419], [6.442, 3.629, 9.496], [7.14, 3.12, 1.783], [0.995, 5.364, 9.182], [9.376, 9.904, 8.448], [1.93, 2.418, 10.061], [7.541, 7.961, 10.193], [4.28, 8.466, 6.043], [1.404, 9.411, 7.352], [6.262, 2.349, 4.264], [9.816, 4.176, 8.072], [5.078, 5.421, 5.702], [5.091, 6.778, 2.211], [1.296, 2.638, 3.143], [6.292, 0.827, 2.214], [3.825, 1.184, 2.828], [5.384, 3.253, 6.969], [3.008, 6.2, 7.706], [9.148, 1.306, 0.095], [0.507, 0.817, 5.167], [3.752, 10.686, 0.496], [0.231, 6.418, 6.857], [3.305, 6.739, 3.935], [0.793, 10.43, 10.403], [1.267, 0.064, 2.241], [5.633, 6.412, 8.274], [6.89, 0.511, 9.325], [7.921, 7.135, 1.968], [6.759, 8.95, 6.914], [6.595, 7.596, 4.544], [2.656, 10.22, 4.908], [3.931, 4.112, 8.95], [9.539, 9.228, 1.179], [9.643, 3.978, 2.715], [2.188, 4.929, 5.38], [5.077, 0.204, 6.036], [2.697, 2.355, 5.079], [10.365, 3.641, 0.3], [2.661, 8.409, 2.029], [7.744, 4.347, 6.123], [1.951, 5.073, 2.36], [4.313, 3.92, 3.485], [2.604, 1.046, 7.433], [5.658, 9.251, 0.741], [7.395, 10.305, 4.482], [6.2, 5.81, 0.099], [4.56, 3.264, 0.965], [1.769, 3.399, 7.682], [4.785, 9.35, 3.596]], "Ti": [[4.889, 10.366, 2.069], [6.263, 3.938, 5.321], [5.525, 2.665, 2.421], [1.577, 5.215, 7.003], [2.2, 0.983, 3.564], [3.099, 2.38, 8.786], [3.617, 10.223, 6.705], [0.648, 9.206, 9.015], [5.976, 9.378, 5.15], [2.586, 4.007, 3.821], [7.682, 1.198, 3.74], [9.266, 7.61, 0.544], [4.938, 4.542, 10.501], [0.359, 3.207, 9.291], [7.812, 6.462, 3.65], [9.874, 5.976, 8.655], [1.424, 2.061, 6.271], [8.735, 0.821, 9.038], [6.235, 2.303, 8.388]]}}, "run_times": ["melt and quench on the learned potential PET-MAD-S 1.6 (with VASP's single points, to correct its pressure), 6 runs (97 to 102 atoms): 1,851 to 4,081 s each on 16 vCPUs (AMD EPYC, Intel Xeon).", "r²SCAN+rVV10 relaxation in VASP, 6 runs (97 to 102 atoms): 683 to 1,106 s each on 16 vCPUs (AMD EPYC, Intel Xeon).", "r²SCAN response to a field in VASP, 4 runs (97 to 102 atoms): 1,277 to 2,495 s each on 16 vCPUs (AMD EPYC, Intel Xeon).", "r²SCAN+rVV10 force constants in VASP, 4 runs (97 to 102 atoms): 1,308 to 2,724 s each on 16 vCPUs (AMD EPYC, Intel Xeon).", "r²SCAN+rVV10 elastic constants in VASP, 6 runs (97 to 102 atoms): 2,278 to 3,522 s each on 16 vCPUs (AMD EPYC, Intel Xeon).", "HSE06 levels in VASP, 4 runs (97 to 102 atoms): 245 to 723 s each on 16 vCPUs (AMD EPYC, Intel Xeon).", "r²SCAN optical spectrum in VASP, 4 runs (97 to 102 atoms): 1,899 to 2,306 s each on 16 vCPUs (AMD EPYC)."]}